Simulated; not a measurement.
{"formula": "KZrVF7", "space_group": "Pnna", "property": "dielectric response", "method": {"name": "r²SCAN+U (U = 1 eV on V) finite displacements for the vibrations and the Born charges, by forces and Berry phases, and HSE06 perturbation theory for the electronic permittivity, at 0 K, in its magnetic order", "program": "dft", "known_error": "In our tests of this method on magnetic insulators in which HSE06 gave a value, most of them with a U, the electronic permittivity was typically 5% from the measured one (12 crystals, whose mean errors reached 10%), and the static one typically 7% (15, many measured at room temperature, whose mean errors reached 21%)."}, "notes": ["Perturbation theory here doesn't take r²SCAN with spin, so the electronic permittivity is HSE06's, on the same structure.", "The indices and the reflectance, at normal incidence, hold well below the gap and above the vibrations, and the polarisability is by Clausius and Mossotti's relation. A single permittivity is a mean over directions, and the single index and the reflectance follow from the mean electronic permittivity. The principal indices are listed lowest first, and the birefringence is their spread.", "Tensors have x along a and y in the plane of a and b, and a Born tensor is that of the atom at its site's listed position, with a row for each direction of the field. An element's sites are numbered in the structure's order.", "The listed frequencies are harmonic, at Γ and transverse, with each degenerate set given once. Stability away from Γ wasn't calculated.", "The remaining notes are on the crystal's structure and ground state.", "In our tests on five chlorides and bromides, the gap in r²SCAN with a U was up to 1.5 eV too narrow. We have tested no fluoride, whose gap may be several eV too narrow.", "r²SCAN+U can choose the wrong magnetic order, or give one to a crystal that really has none."], "caution": "Some of these results are doubtful; see the notes after them.", "values": {"static_permittivity": 7.56, "electronic_permittivity": 2.27, "ionic_permittivity": 5.28, "refractive_index": 1.51, "principal_refractive_indices": [1.5, 1.505, 1.521], "birefringence": 0.021, "reflectance_below_the_gap": 0.041, "electronic_polarisability_Å3_per_formula_unit": 9.99, "static_permittivity_tensor": [[7.41, 0, 0], [0, 8.04, 0], [0, 0, 7.22]], "electronic_permittivity_tensor": [[2.31, 0, 0], [0, 2.26, 0], [0, 0, 2.25]], "born_charges_e": [{"site": "K", "mean": 1.25, "tensor": [[1.21, 0.1, 0], [0.04, 1.2, 0], [0, 0, 1.33]]}, {"site": "Zr", "mean": 4.62, "tensor": [[4.85, 0, 0], [0, 4.58, 0.37], [0, -0.12, 4.44]]}, {"site": "V", "mean": 2.14, "tensor": [[2.48, 0, 0], [0, 2.11, 0.12], [0, -0.07, 1.82]]}, {"site": "F1", "mean": -1.13, "tensor": [[-1.88, 0, 0], [0, -0.74, -0.04], [0, -0.01, -0.78]]}, {"site": "F2", "mean": -1.14, "tensor": [[-1.0, 0, -0.54], [0.02, -0.7, -0.14], [-0.56, -0.16, -1.72]]}, {"site": "F3", "mean": -1.18, "tensor": [[-0.64, 0.05, -0.03], [0.06, -2.17, 0.27], [-0.04, 0.14, -0.72]]}, {"site": "F4", "mean": -1.12, "tensor": [[-1.69, 0.06, 0.22], [0.04, -0.71, -0.09], [0.1, -0.1, -0.96]]}], "infrared_active_frequencies_cm-1": [36, 46, 59, 71, 83, 85, 97, 104, 120, 126, 136, 137, 147, 149, 162, 179, 190, 192, 201, 207, 219, 223, 225, 237, 262, 287, 311, 329, 333, 342, 344, 354, 379, 394, 402, 403, 433, 448, 448, 482, 485, 486, 537, 576], "permittivity_that_each_adds": [0.6, 0.04, 0.32, 0.03, 0.16, 0.78, 0.19, 0.51, 0.04, 0.04, 0.18, 0.07, 0.0, 0.0, 0.13, 0.04, 0.0, 0.02, 0.0, 0.1, 0.07, 0.0, 0.3, 0.0, 0.03, 0.06, 0.0, 0.0, 0.12, 0.09, 0.0, 0.01, 0.01, 0.45, 0.03, 0.17, 0.02, 0.18, 0.01, 0.35, 0.02, 0.07, 0.02, 0.01], "other_optical_frequencies_cm-1": [20, 65, 68, 70, 74, 84, 89, 91, 98, 100, 105, 109, 113, 113, 115, 117, 121, 133, 139, 143, 145, 145, 147, 159, 164, 167, 168, 174, 179, 195, 199, 204, 205, 213, 243, 245, 246, 247, 251, 258, 260, 286, 309, 314, 330, 332, 339, 340, 344, 360, 375, 386, 391, 399, 402, 419, 433, 435, 449, 450, 451, 460, 476, 484, 486, 492, 501, 509, 516, 560, 577, 586, 602], "highest_polar_longitudinal_frequency_cm-1": 608}, "structure": {"cell": {"a": 11.156, "b": 7.847, "c": 6.413}, "sites": [["K", "4c", 0.25, 0, 0.2291], ["Zr", "4d", 0.594, 0.25, 0.25], ["V", "4d", 0.9028, 0.25, 0.25], ["F", "4d", 0.4149, 0.25, 0.25], ["F", "8e", 0.0444, 0.1846, 0.446], ["F", "8e", 0.1042, 0.0035, 0.8478], ["F", "8e", 0.251, 0.2049, 0.5689]], "relaxed_in": "r²SCAN+U (U = 1 eV on V)", "starting_structure": "a measured one from the Crystallography Open Database"}, "ground_state": {"method": "r²SCAN+U", "program": "dft", "energy_above_hull_meV_per_atom": 7, "magnetic_order": "ferromagnetic", "kind_of_order_is_decided_in_this_method": false}, "notes_on_the_results": {"notes": ["Of the 5.28 that the ions add to the mean permittivity, 0.78 comes from the vibration at 85 cm⁻¹ (kinetic energy 87% K and 10% F), 0.60 from that at 36 cm⁻¹ (66% F and 27% K) and 0.51 from that at 104 cm⁻¹ (68% F, 15% K and 12% Zr). The polar vibrations' mean frequency, weighted by what each adds and taken over inverse squares, is 80 cm⁻¹.", "The lowest optical vibration's kinetic energy is 41% K, 36% F and 16% Zr, and the highest one's 81% F and 13% Zr.", "The lowest vibration at Γ, at 20 cm⁻¹, is too near zero to tell whether the crystal would distort.", "The structure's symmetry forbids piezoelectricity.", "For comparison, the crystal was relaxed again and calculated wholly in PBEsol, with a U of 2.4 eV on V. Its volume there is 1.0% larger. Its gap on the k-mesh is then 2.37 eV. That gives a mean electronic permittivity of 2.53 and a static one of 9.42, with the lowest vibration at 7i cm⁻¹. That relaxation, and any run in PBEsol with phonons or Berry phases, count in this record's times, but not in its values.", "The remaining notes are on the crystal's structure and ground state.", "The magnetic order is undecided, since the lowest states are too close to rank with confidence."]}, "run_times": {"this_property": ["r²SCAN+U finite-difference Γ-point phonons with their ground state (40 atoms, 36 k-points, spin-polarised): 23 min on 16 vCPUs (Intel Xeon).", "r²SCAN+U single point with Berry-phase polarisation, 31 runs (40 atoms, 60 k-points, spin-polarised): 37 s to 2.9 min each on 16 vCPUs, summing to 59 min.", "HSE06 single point (40 atoms, 12 k-points, spin-polarised): 78 s on 16 vCPUs (AMD EPYC).", "HSE06 DFPT permittivity and Born charges with their ground state (40 atoms, 12 k-points, further k-points of its own for the field's response, spin-polarised): 19 min on 32 vCPUs (Intel Xeon).", "PBEsol+U single point, 2 runs (40 atoms, spin-polarised): 44 s (18 k-points) and 2.7 min (72 k-points) on 4 vCPUs.", "PBEsol+U relaxation (40 atoms, 18 k-points, spin-polarised, 6 steps): 40 s on 4 vCPUs (AMD EPYC 9R45).", "PBEsol+U single point with band energies (40 atoms, 72 k-points, bands at 56 k-points, spin-polarised): 61 s on 16 vCPUs (AMD EPYC).", "PBEsol+U single point with band energies (40 atoms, 72 k-points, bands at 11 k-points, spin-polarised): 1.7 min on 4 vCPUs (Intel Xeon 6975P-C).", "PBEsol+U DFPT Γ-point phonons, permittivity and Born charges with their ground state (40 atoms, 36 k-points, further k-points of its own for the field's response, spin-polarised): 13 min on 16 vCPUs (Intel Xeon).", "Together these used 37 vCPU-hours."]}}